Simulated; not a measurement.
{"material": "amorphous SiO₂/largely crystalline HfO₂ with an oxide layer of 50% Ta and 50% Y", "family": "dipole layers between amorphous silica and largely crystalline hafnia", "design": {"dopant": "Y", "codopant": "Ta", "share": 50}, "added_cations_1e14_per_cm2": {"Ta": 3.63, "Y": 3.63}, "method": "Learned potentials made this structure. NEP89 quenched the two films, and PET-MAD relaxed them, and then, with every mass set to 25 u, melted the middle of the stack at 5000 K, held it at 3200 K for 4.5 ps, cooled it to 1400 K in 9 ps and then to 100 K, and relaxed it. r²SCAN at 500 eV (PAW, Γ point, dipole correction) then relaxed it for up to 12 steps, towards 0.12 eV/Å. Atoms tagged 0 stayed where the potentials put them, and those tagged 2 moved as one body. The undoped stacks' and crystalline oxides' values were calculated beforehand in the DFT code, with the same PAW files. A threshold shift is the vacuum step of a blank, which is the same stack with a layer of HfO₂, less this stack's.", "check_against_measurements": "This method missed its check: for six elements, differences between mean shifts were 0.32 V off, where 0.25 was allowed and predicting no change gives 0.44. That supports a large change's direction, and not its size. The other quantities are unchecked. Measured with Y alone, in other stacks: −0.14 V for 0.1 nm of its oxide, and −0.22 V for 0.7 nm (Zheng et al., IEEE Transactions on Electron Devices, 2022).", "limits": "There is no silicon channel, gate metal or fixed charge, and the layer was put at the interface by hand. The potentials have no explicit long-range electrostatics. PET-MAD's energies favour large dipoles more than r²SCAN's do, so it probably exaggerates differences between layers. The slab's free faces can set its gap. The melt's height is fixed by an assumed volume for each oxide, which the added thickness mostly repeats.", "note": "This is one small glass. Its step scatters from glass to glass by 0.6 to 1.2 V, depending on the layer, so only the mean of many is a prediction. A state's shares are as the DFT code divides it among the atoms, and another division would give other shares.", "zero_of_the_shifts": "The blank only adds HfO₂ to HfO₂, which should shift nothing, yet its vacuum step lies 0.26 ± 0.05 V from that of the stack with no layer, for an unknown cause. So the zero of these shifts is unsure by about that much, and those from the blank were mostly more negative than the measured ones. This layer's mean shift is negative from the blank and positive from the stack with no layer, so the calculation doesn't show which way it moves a threshold.", "threshold_shift_of_all_cells_V": {"mean": -0.255, "standard_error": 0.076, "cells": 125, "mean_from_the_stack_with_no_layer": 0.014}, "r2SCAN": {"vacuum_step_hafnia_less_silica_eV": -0.809, "slab_gap_eV": 3.815, "highest_filled_state_shares": {"O": 0.95, "Si": 0.0, "Hf": 0.05, "Ta": 0.0, "Y": 0.0}, "lowest_empty_state_shares": {"O": 0.37, "Si": 0.0, "Hf": 0.08, "Ta": 0.54, "Y": 0.01}, "threshold_shift_V": -0.716, "largest_force_left_eV_per_angstrom": 0.089, "dopants": {"Ta": {"effective_coordination_number": 4.87, "oxygen_bond_angstrom": 1.929, "share_of_its_oxygens_on_Si": 0.11, "share_of_its_oxygens_on_Hf": 0.78}, "Y": {"effective_coordination_number": 5.33, "oxygen_bond_angstrom": 2.277, "share_of_its_oxygens_on_Si": 0.6, "share_of_its_oxygens_on_Hf": 0.4}}, "Si_O_Si_bridges": 42, "oxygens_on_one_Si": 12, "O_O_bonds": 0}, "structure_from_the_learned_potentials": {"cell_angstrom": [10.5, 10.5, 30.0], "elements": "O Si Si O O O Si O O O O Si O Si Si O Si Si O O O Si Si O O O O O O O O O Si O O O Si Si O O O Si O O O O Si O Si O Si O O O O Si O O Si Si O O Si Si O O Si O Si O O O Hf O O Hf O O Hf O O O Hf Hf Hf O O Hf O O Hf O O Hf O O O Hf O O O O O O Hf Hf O O O O O O O O O O O Hf Hf O O O O O O Hf Hf O O Hf O O Hf Hf Hf O O O O Hf O Hf Hf Hf O O Ta Y O Ta Y O O O Y O O O O O Y O Ta Ta O O O O", "tags": "110111100111101011111011101101111001010000000011000001100111110010010000122122112221122122111222111111122111211212221221112122122211222221111221111111111111111111111111", "positions_angstrom": [[1.505, 2.498, 9.816], [1.656, 7.896, 9.549], [0.545, 3.571, 9.083], [10.017, 4.489, 12.87], [0.017, 4.571, 10.29], [7.827, 2.935, 12.682], [4.785, 2.201, 11.902], [4.433, 6.752, 5.496], [5.133, 9.379, 5.992], [8.607, 9.029, 10.77], [4.827, 5.493, 9.771], [0.191, 5.385, 11.75], [9.792, 0.752, 10.747], [8.955, 9.348, 7.133], [8.114, 7.72, 15.663], [5.259, 4.156, 5.552], [6.32, 6.321, 13.891], [9.341, 7.59, 10.799], [3.225, 9.345, 13.149], [5.088, 1.723, 10.39], [5.403, 3.712, 12.21], [8.358, 6.497, 8.386], [2.265, 9.614, 11.937], [5.302, 1.225, 13.064], [3.208, 2.835, 11.923], [4.256, 7.725, 7.934], [9.84, 6.787, 12.078], [1.742, 5.651, 11.996], [6.817, 6.023, 8.31], [9.248, 0.805, 13.452], [8.459, 6.542, 9.978], [7.112, 7.684, 14.33], [5.77, 0.332, 9.781], [9.848, 2.943, 8.109], [9.446, 10.3, 8.347], [4.981, 6.888, 13.164], [4.066, 5.213, 5.93], [1.974, 1.986, 11.262], [5.896, 3.523, 7.962], [5.955, 1.586, 6.037], [10.474, 4.151, 5.819], [6.244, 3.152, 6.416], [1.408, 8.662, 8.17], [2.59, 8.597, 5.929], [10.284, 9.016, 6.207], [8.441, 7.936, 7.707], [7.006, 4.096, 11.941], [2.573, 0.514, 11.15], [6.064, 0.06, 6.65], [7.864, 3.404, 6.23], [1.165, 8.214, 6.637], [2.559, 4.74, 5.483], [1.379, 4.453, 7.986], [7.378, 0.63, 9.753], [0.685, 9.677, 12.396], [1.242, 4.994, 6.434], [0.971, 6.608, 6.466], [2.438, 6.497, 9.386], [10.269, 0.493, 12.268], [8.784, 10.396, 9.84], [5.459, 9.67, 10.842], [7.028, 4.193, 10.305], [9.262, 3.897, 6.894], [3.867, 6.323, 8.723], [2.47, 8.57, 10.736], [5.434, 0.229, 8.15], [4.122, 8.143, 6.335], [0.14, 7.679, 9.898], [6.134, 4.733, 9.024], [9.126, 5.378, 7.536], [7.634, 10.082, 6.493], [3.843, 5.244, 7.529], [5.69, 9.611, 17.063], [5.552, 7.685, 22.701], [5.55, 10.408, 22.507], [0.241, 2.406, 19.184], [9.051, 7.684, 22.699], [7.303, 5.198, 24.462], [9.683, 2.845, 13.744], [1.896, 1.052, 18.745], [9.054, 10.408, 22.508], [0.301, 2.757, 24.512], [9.051, 3.905, 24.089], [8.904, 4.75, 20.452], [9.705, 10.227, 16.84], [3.8, 5.199, 24.462], [9.049, 2.434, 22.699], [0.139, 7.482, 19.191], [3.8, 8.007, 24.514], [7.301, 2.757, 24.517], [9.185, 10.197, 20.452], [7.475, 0.836, 20.52], [0.739, 0.783, 16.115], [9.053, 9.154, 24.091], [0.302, 8.006, 24.514], [0.302, 10.449, 24.465], [9.155, 6.058, 18.779], [3.722, 2.241, 19.171], [8.664, 3.198, 18.853], [8.552, 8.504, 19.54], [5.254, 0.633, 18.297], [7.278, 3.77, 20.989], [0.316, 6.28, 20.891], [0.3, 5.199, 24.462], [2.052, 3.904, 24.089], [7.104, 1.654, 18.757], [3.836, 3.74, 20.647], [5.72, 10.142, 15.192], [7.301, 10.447, 24.464], [0.115, 8.744, 17.666], [3.608, 1.062, 20.789], [9.053, 5.158, 22.505], [3.914, 6.247, 20.48], [2.052, 10.407, 22.507], [5.552, 5.159, 22.506], [5.552, 2.434, 22.702], [1.881, 6.43, 18.802], [5.552, 3.905, 24.089], [7.301, 6.57, 22.989], [6.698, 5.39, 18.496], [4.101, 8.365, 17.13], [3.623, 4.536, 14.711], [2.052, 2.433, 22.699], [7.184, 8.054, 17.059], [3.801, 2.758, 24.515], [3.801, 1.318, 22.99], [5.643, 4.655, 20.378], [7.302, 8.006, 24.516], [2.05, 5.158, 22.506], [2.052, 9.154, 24.09], [9.491, 0.7, 18.69], [2.926, 8.768, 19.554], [0.3, 6.569, 22.988], [5.552, 9.155, 24.091], [0.3, 1.318, 22.989], [2.051, 7.685, 22.698], [3.801, 10.448, 24.465], [1.073, 3.136, 14.671], [0.171, 3.8, 20.602], [2.036, 10.322, 20.372], [0.284, 1.081, 20.869], [7.3, 1.319, 22.991], [3.801, 6.57, 22.988], [2.089, 4.983, 20.374], [2.054, 3.485, 19.037], [7.569, 0.528, 17.012], [4.65, 4.388, 16.221], [5.291, 9.315, 13.022], [7.282, 6.381, 20.8], [3.708, 7.324, 18.669], [6.822, 1.591, 14.896], [0.75, 1.872, 12.358], [8.623, 2.898, 15.386], [7.147, 5.502, 12.745], [8.328, 4.466, 16.922], [6.083, 3.095, 16.301], [4.161, 5.586, 17.594], [5.591, 7.949, 19.16], [8.773, 6.301, 15.925], [0.203, 3.311, 17.267], [3.623, 5.188, 12.652], [5.626, 3.035, 19.04], [1.518, 2.478, 16.276], [7.26, 7.149, 18.997], [6.044, 5.474, 15.254], [8.974, 9.049, 15.434], [3.368, 2.828, 16.822], [0.398, 9.024, 20.496]]}, "structure_after_r2SCAN": {"cell_angstrom": [10.5, 10.5, 30.0], "elements": "O Si Si O O O Si O O O O Si O Si Si O Si Si O O O Si Si O O O O O O O O O Si O O O Si Si O O O Si O O O O Si O Si O Si O O O O Si O O Si Si O O Si Si O O Si O Si O O O Hf O O Hf O O Hf O O O Hf Hf Hf O O Hf O O Hf O O Hf O O O Hf O O O O O O Hf Hf O O O O O O O O O O O Hf Hf O O O O O O Hf Hf O O Hf O O Hf Hf Hf O O O O Hf O Hf Hf Hf O O Ta Y O Ta Y O O O Y O O O O O Y O Ta Ta O O O O", "tags": "110111100111101011111011101101111001010000000011000001100111110010010000122122112221122122111222111111122111211212221221112122122211222221111221111111111111111111111111", "positions_angstrom": [[1.538, 2.499, 9.764], [1.626, 7.86, 9.53], [0.545, 3.571, 9.083], [9.993, 4.58, 12.853], [0.011, 4.564, 10.288], [7.899, 2.947, 12.643], [4.829, 2.242, 11.804], [4.433, 6.752, 5.496], [5.133, 9.379, 5.992], [8.655, 9.062, 10.747], [4.826, 5.49, 9.782], [0.207, 5.428, 11.722], [9.785, 0.811, 10.707], [8.955, 9.348, 7.133], [8.292, 7.877, 15.245], [5.259, 4.156, 5.552], [6.434, 6.403, 13.681], [9.342, 7.602, 10.761], [3.23, 9.361, 13.114], [5.09, 1.759, 10.292], [5.472, 3.732, 12.109], [8.358, 6.497, 8.386], [2.257, 9.612, 11.913], [5.354, 1.25, 12.929], [3.254, 2.839, 11.836], [4.256, 7.725, 7.934], [9.9, 6.858, 12.045], [1.758, 5.659, 11.947], [6.817, 6.023, 8.31], [9.265, 0.889, 13.394], [8.403, 6.566, 9.989], [7.214, 7.813, 13.967], [5.775, 0.354, 9.751], [9.848, 2.943, 8.109], [9.446, 10.3, 8.347], [5.05, 6.908, 13.003], [4.066, 5.213, 5.93], [2.034, 1.966, 11.188], [5.896, 3.523, 7.962], [5.955, 1.586, 6.037], [10.474, 4.151, 5.819], [6.244, 3.152, 6.416], [1.408, 8.662, 8.17], [2.59, 8.597, 5.929], [10.284, 9.016, 6.207], [8.441, 7.936, 7.707], [7.088, 4.083, 11.863], [2.595, 0.483, 11.079], [6.064, 0.06, 6.65], [7.864, 3.404, 6.23], [1.165, 8.214, 6.637], [2.559, 4.74, 5.483], [1.379, 4.453, 7.986], [7.379, 0.659, 9.739], [0.674, 9.706, 12.351], [1.242, 4.994, 6.434], [0.971, 6.608, 6.466], [2.437, 6.478, 9.373], [10.272, 0.52, 12.214], [8.783, 10.43, 9.824], [5.451, 9.679, 10.775], [7.09, 4.162, 10.229], [9.262, 3.897, 6.894], [3.867, 6.323, 8.723], [2.398, 8.525, 10.743], [5.434, 0.229, 8.15], [4.122, 8.143, 6.335], [0.098, 7.57, 9.781], [6.134, 4.733, 9.024], [9.126, 5.378, 7.536], [7.634, 10.082, 6.493], [3.843, 5.244, 7.529], [5.85, 9.733, 16.803], [5.694, 7.891, 22.242], [5.692, 10.615, 22.049], [0.375, 2.614, 18.754], [9.193, 7.891, 22.241], [7.445, 5.405, 24.004], [9.941, 2.897, 13.692], [2.054, 1.236, 18.234], [9.196, 10.614, 22.049], [0.443, 2.964, 24.054], [9.193, 4.112, 23.63], [9.044, 4.957, 19.995], [9.854, 10.393, 16.392], [3.942, 5.406, 24.004], [9.191, 2.64, 22.241], [0.29, 7.684, 18.747], [3.942, 8.214, 24.056], [7.443, 2.963, 24.059], [9.332, 10.419, 19.997], [7.643, 1.085, 20.06], [0.924, 0.826, 15.592], [9.195, 9.361, 23.632], [0.444, 8.213, 24.055], [0.444, 10.656, 24.006], [9.269, 6.293, 18.328], [3.899, 2.439, 18.77], [8.839, 3.435, 18.381], [8.678, 8.731, 19.113], [5.41, 0.826, 17.94], [7.422, 3.984, 20.522], [0.445, 6.486, 20.431], [0.442, 5.406, 24.004], [2.194, 4.111, 23.63], [7.258, 1.881, 18.298], [3.992, 3.956, 20.231], [5.882, 10.214, 14.926], [7.443, 10.654, 24.006], [0.253, 8.915, 17.205], [3.742, 1.242, 20.35], [9.195, 5.365, 22.046], [4.059, 6.477, 20.065], [2.194, 10.614, 22.049], [5.694, 5.365, 22.048], [5.694, 2.64, 22.243], [2.02, 6.615, 18.355], [5.694, 4.112, 23.631], [7.443, 6.776, 22.53], [6.817, 5.601, 18.076], [4.221, 8.515, 16.706], [3.893, 4.623, 14.492], [2.194, 2.64, 22.241], [7.381, 8.185, 16.643], [3.943, 2.964, 24.056], [3.943, 1.525, 22.532], [5.776, 4.874, 19.946], [7.444, 8.213, 24.058], [2.192, 5.365, 22.047], [2.194, 9.361, 23.631], [9.671, 0.903, 18.234], [3.051, 8.957, 19.124], [0.442, 6.775, 22.529], [5.694, 9.362, 23.632], [0.442, 1.525, 22.531], [2.193, 7.892, 22.239], [3.943, 10.655, 24.007], [1.416, 3.21, 14.374], [0.306, 4.017, 20.163], [2.175, 10.529, 19.911], [0.443, 1.288, 20.411], [7.442, 1.526, 22.532], [3.943, 6.776, 22.53], [2.23, 5.174, 19.939], [2.206, 3.662, 18.652], [7.705, 0.602, 16.668], [4.872, 4.455, 16.01], [5.312, 9.323, 12.939], [7.411, 6.596, 20.36], [3.833, 7.501, 18.246], [7.051, 1.627, 14.565], [0.803, 1.862, 12.272], [8.852, 2.936, 15.271], [7.235, 5.532, 12.568], [8.308, 4.715, 16.473], [6.361, 3.202, 16.004], [4.303, 5.703, 17.306], [5.747, 8.206, 18.684], [8.984, 6.466, 15.447], [0.499, 3.338, 16.831], [3.701, 5.246, 12.439], [5.771, 3.264, 18.595], [1.816, 2.442, 15.96], [7.42, 7.36, 18.573], [6.296, 5.618, 15.102], [9.12, 9.211, 14.989], [3.66, 2.88, 16.537], [0.535, 9.239, 20.021]]}, "run_times": ["melt and quench of 2 cells with the learned potential PET-MAD, 64 runs (168 atoms): 2,266 to 6,217 s each on 4 vCPUs (AMD EPYC, Intel Xeon).", "r²SCAN relaxation, 128 runs (168 atoms): 132 to 744 s each on 16 vCPUs (AMD EPYC, Intel Xeon).", "HSE06 single point, 4 runs (168 atoms): 416 to 631 s each on 16 vCPUs (AMD EPYC)."]}